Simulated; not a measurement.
{"formula": "BaPd4SbAs2", "space_group": "P4/mmm", "property": "Bader charges", "method": {"name": "r²SCAN, with Bader's analysis of the density", "program": "our DFT code", "known_error": "In our tests on over 100 crystals, our DFT code's and VASP's mean charges of an element differed by 0.01 e in the median, and by about 0.3 e at most, in perchlorates, where our DFT code's match a calculation with all the electrons."}, "notes": ["A Bader charge is not an oxidation state: in a salt it's usually smaller, and in an alloy it also counts how the atoms share the space.", "Our own script averages the atoms' charges, and gives any maximum of the density on a bond between two like atoms of a non-metal or metalloid to those atoms.", "Electrons between the atoms, as in an electride, count as an atom's unless the density has a maximum there.", "The values leave out spin–orbit coupling."], "structure": {"cell": {"a": 4.471, "c": 8.217}, "sites": [["Ba", "1a", 0, 0, 0], ["Pd", "4i", 0, 0.5, 0.3184], ["Sb", "1b", 0, 0, 0.5], ["As", "2h", 0.5, 0.5, 0.1648]], "relaxed_in": "r²SCAN", "starting_structure": "a calculated one from the Alexandria database"}, "values": {"mean_charges_e": {"Ba": 1.3, "Pd": -0.27, "Sb": 0.51, "As": -0.37}, "mean_basin_volumes_Å3": {"Ba": 24.2, "Pd": 19.6, "Sb": 19.2, "As": 21.3}}, "ground_state": {"method": "r²SCAN", "program": "our DFT code", "energy_above_hull_meV_per_atom": 56, "magnetic_order": "none"}, "run_times": {"this_property": ["Our DFT code, r²SCAN single point with Bader charges (8 atoms, 512 k-points): 23 s on 4 vCPUs (AMD EPYC)."]}}